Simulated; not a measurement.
{"formula": "BaTi(PO4)2", "space_group": "P-3m1", "property": "effective masses", "method": {"name": "r²SCAN without spin–orbit coupling or phonons, as the bare bands' conductivity masses, averaged over each edge's carriers at 300 K", "program": "The DFT code and BoltzTraP2 26.3.1", "known_error": "We have no test on bands as narrow as its holes', whose masses depend strongly on the functional, and whose real carriers often hop as small polarons, while in our tests the electrons' masses of 12 semiconductors were 8% off HSE06's."}, "notes": ["A carrier's mass is the harmonic mean over directions.", "The distance to the next band is the least at one k-point, among the states within 0.1 eV of the edge.", "The remaining notes are on the crystal's structure and ground state.", "The gap in r²SCAN is typically 20 to 30% too narrow, by our tests."], "caution": "Some of these results are doubtful; see the notes after them.", "structure": {"cell": {"a": 5.155, "c": 7.361}, "sites": [["Ba", "1a", 0, 0, 0], ["Ti", "1b", 0, 0, 0.5], ["P", "2d", "1/3", "2/3", 0.2683], ["O", "2d", "1/3", "2/3", 0.0636], ["O", "6i", 0.1714, 0.8286, 0.3404]], "relaxed_in": "r²SCAN", "starting_structure": "a calculated one from the Alexandria database"}, "values": {"electron_mass_mₑ": 1.6, "electron_masses_by_direction_mₑ": {"in the ab plane": 1.1, "along c": 20}, "electron_density_of_states_mass_mₑ": 2.1, "effective_density_of_conduction_states_at_300_K_per_cm3": 7.8e+19, "conduction_bottom_at": "Γ", "distance_to_the_next_conduction_band_eV": 0.22, "hole_mass_mₑ": 3.6, "hole_masses_by_direction_mₑ": {"in the ab plane": 3.4, "along c": 4.2}, "hole_density_of_states_mass_mₑ": 16, "effective_density_of_valence_states_at_300_K_per_cm3": 1.6e+21, "valence_top_at": "A", "distance_to_the_next_valence_band_eV": 0.0}, "ground_state": {"method": "r²SCAN", "program": "dft", "energy_above_hull_meV_per_atom": 18, "magnetic_order": "none"}, "notes_on_the_results": {"notes": ["The valence band comes within 0.02 eV of its top at Γ too.", "Two bands meet at the valence top, to within 5 meV.", "HSE06 puts a band edge in another valley, so the masses may differ from these.", "The remaining notes are on the crystal's structure and ground state.", "The crystal lies 18 meV per atom above another structure of this formula, one from the Materials Project in space group C2/m."]}, "run_times": {"this_property": ["r²SCAN single point with band energies (12 atoms, 75 k-points, bands at 50 k-points): 11 s on 4 vCPUs (AMD EPYC).", "r²SCAN single point with band energies, 4 runs (12 atoms, 75 k-points): from 6 s (bands at 125 k-points) to 10 s (bands at 320 k-points) on 16 vCPUs (AMD EPYC), summing to 34 s.", "BoltzTraP2, band interpolation and Boltzmann transport (12 atoms, 9 bands, 421 irreducible k-points): 12 s on 4 vCPUs (AMD EPYC).", "Together these used 11 vCPU-minutes."]}}